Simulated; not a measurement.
{"formula": "CuRhO2", "space_group": "P6_3/mmc", "property": "spin–orbit splittings at the band edges", "method": {"name": "r²SCAN with spin–orbit coupling", "program": "dft", "known_error": "In our tests on 11 semiconductors with no atom heavier than tellurium, r²SCAN's split-off energies were typically 5% under the measured ones (in Carrier and Wei, arXiv:cond-mat/0403409), while its gaps are usually too narrow, and its spin splittings have had only one test against measurement (Sakano et al., arXiv:1205.3005)."}, "notes": ["The bands, and so the gap, were made self-consistent with spin–orbit coupling, with no atom moved.", "The crystal has an inversion, which with time reversal keeps every level twofold, so no band's spins are split.", "Coordinates of k are in the reciprocal axes of the conventional cell.", "The remaining notes are on the crystal's structure and ground state.", "r²SCAN puts Cu's and Ag's filled d levels too high, so such a compound's gap is typically 0.8 to 1.5 eV too narrow, and can close."], "structure": {"cell": {"a": 3.085, "c": 11.351}, "sites": [["Cu", "2c", "1/3", "2/3", 0.25], ["Rh", "2a", 0, 0, 0], ["O", "4f", "1/3", "2/3", 0.0892]], "relaxed_in": "r²SCAN", "starting_structure": "a calculated one from the Open Quantum Materials Database"}, "values": {"r²SCAN_gap_without_the_coupling_eV": 1.0, "r²SCAN_gap_with_the_coupling_eV": 0.98, "valence_top_at": "H", "conduction_bottom_at": "near k = (0.33, 0, 0)", "valence_spin_splitting_meV": 0, "valence_spin_splitting_coefficient_α_eV_Å": 0, "conduction_spin_splitting_meV": 0, "conduction_spin_splitting_coefficient_α_eV_Å": 0}, "measured": ["Measured on CuRhO2 (R-3m): optical gap 1.9 eV (roughly, at an unstated temperature, by diffuse reflectance, on a powder)."], "ground_state": {"method": "r²SCAN", "program": "dft", "energy_above_hull_meV_per_atom": 0, "magnetic_order": "none"}, "notes_on_the_results": {"notes": ["Without the coupling, neither edge is a threefold level that lies clear of the other bands, so no split-off energy is given."]}, "run_times": {"this_property": ["r²SCAN+SOC single point with band energies (8 atoms, 128 k-points, with a search for the band edges over many further k-points): 8 s on 16 vCPUs (AMD EPYC)."]}}